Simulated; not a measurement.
{"formula": "CdCrPa2O8", "space_group": "I-4", "property": "magnetic ground state among collinear orders", "method": {"name": "r²SCAN", "program": "dft", "known_error": "On insulators without a U in our tests, it told rightly whether a magnet has a net moment or is an antiferromagnet in 124 of 135, missed measured ordered moments by 0.4 μB on average, and gave an order to 9 of 22 that really have none. Its competing phases and elements may have used any of our builds. Put on one zero, their energies agreed within 0.13 meV per atom in nine of ten, but about one magnetic run in fifty ended in another state."}, "notes": ["The moments are spins alone, and a site's is that within a sphere whose radius is about 0.4 of its atom's shortest bond.", "A label such as Pa1 counts that element's sites, in the structure's order.", "The values with spin–orbit coupling rest on a further run, with no atom moved and the spins started along c. All the others leave it out.", "Few compounds of Pa have been made, so a missing competing phase is likelier than usual."], "caution": "Some of these results are doubtful; see the notes after them.", "structure": {"cell": {"a": 5.26, "c": 10.932}, "sites": [["Cd", "2a", 0, 0, 0], ["Cr", "2c", 0, 0.5, 0.25], ["Pa", "2b", 0, 0, 0.5], ["Pa", "2d", 0, 0.5, 0.75], ["O", "8g", 0.1818, 0.2735, 0.337], ["O", "8g", 0.1896, 0.304, 0.5965]], "relaxed_in": "r²SCAN", "starting_structure": "a calculated one from the Alexandria database"}, "values": {"magnetic_order": "ferromagnetic", "kind_of_order_is_decided_in_this_method": false, "net_moment_μB_per_formula_unit": 2.0, "magnetisation_T": 0.15, "site_moments_μB": {"Cr": 1.53, "Pa1": 0.03, "Pa2": 0.04}, "with_spin_orbit": {"sizes_of_spin_moments_μB": {"Cr": 1.53}, "net_spin_moment_μB_per_formula_unit": 2.0}, "without_it_on_the_same_k_points": {"sizes_of_spin_moments_μB": {"Cr": 1.53}, "net_spin_moment_μB_per_formula_unit": 2.0}, "list_of_orders": [{"order": "parallel spins", "energy_meV_per_magnetic_atom": 0}, {"order": "spins opposed in none of the Cr–Cr pairs at 5.26 Å and all at 6.61 Å", "energy_meV_per_magnetic_atom": 0.0}, {"order": "spins opposed in all of the Cr–Cr pairs at 5.26 Å and half at 6.61 Å", "energy_meV_per_magnetic_atom": 0.1}, {"order": "spins opposed in half of the Cr–Cr pairs at 5.26 Å and half at 6.61 Å", "energy_meV_per_magnetic_atom": 0.5}]}, "ground_state": {"method": "r²SCAN", "program": "dft", "energy_above_hull_meV_per_atom": 75}, "notes_on_the_results": {"notes": ["By their coarse meshes of k-points, the list's energies can be several meV off.", "The lowest orders that were compared lie within 1 meV per magnetic atom of each other, so in this method the crystal would order only below about 10 K, if at all, unless other pairs of spins couple more strongly.", "The magnetic order is undecided, since the lowest states are too close to rank with confidence. One of them has opposed spins and no net moment, and the values are for another.", "This is the lowest state found from five collinear starts. The list's distances and energies, per Cr, are from rougher runs with fewer k-points, on the structure relaxed from parallel spins. With the full k-points, and relaxed only where that promised a gain, the best other state lies within 0.1 meV per Cr of it. The gap depends on the order: in r²SCAN and on the same k-points, another state, with opposed spins and no net moment, has a gap that is 0.08 eV wider. The list leaves out the state without moments, which lies at +1381.", "Without a U, the gap in r²SCAN of a compound with moments on an open d shell can be several times too narrow."]}}